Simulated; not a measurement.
{"formula": "C6H20CoN2O12", "space_group": "P-1", "property": "band gap", "method": {"name": "HSE06, without phonons or spin–orbit coupling", "program": "dft", "known_error": "In our tests on 44 magnetic insulators of 3d metals, HSE06 missed the measured gap, mostly an edge of absorption, by 0.7 eV on average, and was usually too wide."}, "notes": ["The least direct gap is taken within one spin.", "Excitations within a partly filled d shell can absorb light far below this gap.", "Coordinates of k are in the reciprocal axes of the conventional cell.", "The remaining notes are on the crystal's structure and ground state.", "r²SCAN+U+rVV10 can choose the wrong magnetic order, or give one to a crystal that really has none."], "caution": "The crystal's structure or ground state is in some doubt; see the notes after the results.", "values": {"band_gap_eV": 4.84, "gap_type": "indirect, but nearly direct", "valence_top_at": "zone-boundary point k = (0.5, 0, 0)", "conduction_bottom_at": "zone-boundary point k = (0.5, −0.5, 0)", "least_direct_gap_eV": 4.86, "least_direct_gap_at": "zone-boundary point k = (0.5, 0, 0)", "sizes_of_the_largest_moments_within_atomic_spheres_μB": {"Co": 2.63}}, "structure": {"cell": {"a": 6.763, "b": 7.052, "c": 7.157, "alpha": 92.02, "beta": 74.97, "gamma": 90.68}, "sites": [["N", "2i", 0.1745, 0.2689, 0.5001], ["H", "2i", 0.0815, 0.2555, 0.6405], ["H", "2i", 0.083, 0.2553, 0.4064], ["H", "2i", 0.2431, 0.4014, 0.4887], ["H", "2i", 0.2517, 0.2675, 0.0363], ["H", "2i", 0.2807, 0.1615, 0.4655], ["H", "2i", 0.3183, 0.9683, 0.2118], ["H", "2i", 0.3472, 0.8334, 0.3743], ["H", "2i", 0.3893, 0.1131, 0.8831], ["H", "2i", 0.3918, 0.5029, 0.7974], ["H", "2i", 0.4453, 0.7356, 0.8673], ["Co", "1a", 0, 0, 0], ["C", "2i", 0.1781, 0.6224, 0.0514], ["C", "2i", 0.2374, 0.7247, 0.6949], ["C", "2i", 0.3216, 0.6393, 0.8509], ["O", "2i", 0.0792, 0.7693, 0.1312], ["O", "2i", 0.1181, 0.8656, 0.7337], ["O", "2i", 0.1667, 0.4691, 0.1352], ["O", "2i", 0.279, 0.1296, 1.0043], ["O", "2i", 0.2987, 0.6528, 0.5265], ["O", "2i", 0.4051, 0.945, 0.2978]], "relaxed_in": "r²SCAN+U+rVV10 (U = 2.3 eV on Co)", "starting_structure": "a measured one from the Crystallography Open Database"}, "ground_state": {"method": "r²SCAN+U+rVV10", "program": "dft", "energy_above_hull_meV_per_atom": 42, "band_gap_eV": 3.82, "magnetic_order": "ferromagnetic", "kind_of_order_is_decided_in_this_method": false}, "notes_on_the_results": {"notes": ["Both edges belong to the minority spin.", "The remaining notes are on the crystal's structure and ground state.", "Its volume ends 6% smaller than in the measured structure from which it began. The calculation leaves out thermal and zero-point expansion.", "The magnetic order is undecided, since the lowest states are too close to rank with confidence."]}, "run_times": {"this_property": ["HSE06 single point with band energies (41 atoms, 3×3×3 k-mesh, bands at 8 k-points, spin-polarised): 81 s on 16 vCPUs (AMD EPYC)."]}}